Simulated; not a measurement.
{"material": "amorphous SiO₂/largely crystalline HfO₂ with an oxide layer of 50% Bi and 50% Sn, at 3.6×10¹⁴ cations/cm²", "family": "thinner and thicker dipole layers between amorphous silica and largely crystalline hafnia", "design": {"dopant": "Bi", "codopant": "Sn", "share": 50, "cations": 4}, "added_cations_1e14_per_cm2": {"Bi": 1.81, "Sn": 1.81}, "method": "Learned potentials made this structure. NEP89 quenched the two films, and PET-MAD relaxed them, and then, with every mass set to 25 u, melted the middle of the stack at 5000 K, held it at 3200 K for 4.5 ps, cooled it to 1400 K in 9 ps and then to 100 K, and relaxed it. r²SCAN at 500 eV (PAW, Γ point, dipole correction) then relaxed it for up to 12 steps, towards 0.12 eV/Å. Atoms tagged 0 stayed where the potentials put them, and those tagged 2 moved as one body. The undoped stacks' and crystalline oxides' values were calculated beforehand in the DFT code, with the same PAW files. A threshold shift is the vacuum step of a blank, which is the same stack with a layer of HfO₂, less this stack's. The blank's layer has as many cations as this one. What HSE06 adds to the blank is taken from a blank with eight. No cell was tested for whether bonds still join the silica to the hafnia.", "check_against_measurements": "At this dose the method failed its check. With La, Al and Y, mean shifts from the blank were 0.165 V off, where predicting no shift gives 0.166, though the three came out in the measured order. From the stack with no layer, which wasn't the check's zero, they were 0.05 V off. The measured values were interpolated or scaled from other doses, and the other elements and quantities are unchecked at this one. No measured shift was compared for Bi. No measured shift was compared for Sn.", "limits": "There is no silicon channel, gate metal or fixed charge, and the layer was put at the interface by hand. The potentials have no explicit long-range electrostatics. PET-MAD's energies favour large dipoles more than r²SCAN's do, so it probably exaggerates differences between layers. The slab's free faces can set its gap. The melt's height is fixed by an assumed volume for each oxide, which the added thickness mostly repeats.", "note": "This is one small glass. Its step scatters from glass to glass by 0.6 to 1.2 V, depending on the layer, so only the mean of many is a prediction. A state's shares are as the DFT code divides it among the atoms, and another division would give other shares.", "zero_of_the_shifts": "The blank only adds HfO₂ to HfO₂, which should shift nothing, yet its vacuum step lies 0.21 ± 0.05 V from that of the stack with no layer, for an unknown cause. So the zero of these shifts is unsure by about that much, and those from the blank were mostly more negative than the measured ones. This layer's mean shift is negative from the blank and positive from the stack with no layer, so the calculation doesn't show which way it moves a threshold.", "threshold_shift_of_all_cells_V": {"mean": -0.192, "standard_error": 0.061, "cells": 123, "mean_from_the_stack_with_no_layer": 0.01}, "r2SCAN": {"vacuum_step_hafnia_less_silica_eV": -1.345, "slab_gap_eV": 3.788, "highest_filled_state_shares": {"O": 0.94, "Si": 0.0, "Hf": 0.05, "Bi": 0.0, "Sn": 0.0}, "lowest_empty_state_shares": {"O": 0.52, "Si": 0.02, "Hf": 0.1, "Bi": 0.17, "Sn": 0.19}, "threshold_shift_V": -0.036, "largest_force_left_eV_per_angstrom": 0.077, "dopants": {"Bi": {"effective_coordination_number": 3.6, "oxygen_bond_angstrom": 2.19, "share_of_its_oxygens_on_Si": 0.25, "share_of_its_oxygens_on_Hf": 0.75}, "Sn": {"effective_coordination_number": 4.72, "oxygen_bond_angstrom": 2.007, "share_of_its_oxygens_on_Si": 0.4, "share_of_its_oxygens_on_Hf": 0.7}}, "Si_O_Si_bridges": 44, "oxygens_on_one_Si": 8, "O_O_bonds": 0}, "structure_from_the_learned_potentials": {"cell_angstrom": [10.5, 10.5, 28.0], "elements": "O O Si O O O O O O O Si O O O Si Si O O Si Si O O Si Si O O Si O Si Si O Si Si Si Si Si O Si Si O Si O Si O O O O O Si O O O O O O Si O O O O O O O Si O O Si O O O O O Hf O O Hf O O O O O Hf Hf Hf O Hf O O O O Hf O O O Hf O O Hf Hf O O O O O O O Hf O O O Hf Hf Hf O O O O O O O O Hf O O O Hf Hf Hf O Hf O Hf O O Hf O O O O Hf Hf Hf O O O O O Bi O O O Sn Sn Bi O", "tags": "01011101001011010000100101111100011100000000010100001111011111011111100021121221221111222221221111221121121221112112212122112112122221121122122111111111111", "positions_angstrom": [[8.918, 8.432, 8.335], [3.269, 0.004, 12.257], [9.775, 1.052, 7.102], [7.998, 10.241, 10.119], [10.048, 8.436, 10.572], [5.612, 0.63, 11.019], [4.837, 8.443, 7.933], [8.06, 5.09, 15.959], [6.283, 1.078, 8.549], [0.777, 1.049, 6.514], [6.548, 7.936, 12.088], [5.702, 6.305, 5.505], [1.119, 0.005, 10.671], [4.942, 6.654, 9.926], [7.134, 6.383, 6.377], [1.656, 10.186, 12.156], [3.78, 4.45, 5.25], [2.109, 9.531, 5.39], [1.842, 8.138, 6.231], [5.511, 2.351, 7.904], [7.294, 8.592, 13.359], [2.535, 3.349, 7.204], [4.111, 5.93, 5.901], [7.922, 3.87, 10.378], [6.579, 3.515, 7.681], [10.256, 6.528, 12.25], [0.41, 1.332, 10.024], [3.842, 5.09, 11.567], [0.636, 7.578, 11.407], [8.607, 8.732, 9.901], [4.159, 5.885, 7.525], [8.142, 3.76, 7.403], [2.794, 3.078, 8.773], [10.298, 4.906, 12.247], [2.38, 5.233, 10.813], [6.685, 4.123, 15.488], [8.94, 2.442, 6.802], [2.239, 0.499, 6.088], [9.228, 8.556, 6.745], [8.087, 7.658, 5.975], [5.133, 6.892, 8.368], [8.111, 5.044, 6.378], [3.501, 2.99, 5.939], [4.367, 2.756, 8.972], [4.866, 2.257, 6.429], [10.148, 2.0, 11.256], [2.849, 6.98, 5.582], [6.448, 4.575, 10.538], [3.508, 9.333, 8.263], [3.264, 0.193, 7.369], [6.653, 6.576, 7.92], [2.259, 8.384, 7.8], [7.497, 7.875, 10.742], [1.803, 6.754, 10.608], [1.206, 4.438, 11.591], [4.433, 10.039, 11.204], [0.204, 7.961, 6.288], [2.548, 4.549, 9.389], [7.556, 2.295, 10.548], [6.04, 6.41, 12.321], [5.153, 8.753, 11.844], [0.035, 2.231, 17.303], [8.663, 4.085, 8.914], [6.888, 0.922, 10.053], [3.663, 9.729, 9.812], [8.926, 4.424, 11.521], [5.33, 5.6, 11.111], [1.717, 2.092, 9.406], [10.479, 4.487, 13.782], [9.102, 10.183, 6.493], [2.8, 1.732, 5.157], [9.939, 0.973, 8.722], [10.331, 7.962, 22.416], [5.004, 10.37, 19.11], [8.693, 5.095, 19.132], [6.83, 2.714, 22.419], [10.333, 7.446, 17.22], [1.583, 4.007, 22.791], [3.33, 1.238, 21.029], [7.437, 8.134, 16.814], [10.329, 9.213, 20.833], [3.33, 2.712, 22.417], [5.065, 1.198, 17.386], [10.339, 8.925, 18.734], [10.429, 4.857, 16.98], [8.546, 6.441, 17.543], [8.581, 1.568, 22.843], [3.33, 6.489, 21.031], [6.832, 6.488, 21.031], [8.579, 9.257, 22.791], [8.581, 5.376, 21.318], [8.749, 10.367, 19.048], [10.331, 6.491, 21.027], [1.579, 1.566, 22.841], [1.659, 1.155, 17.718], [1.632, 2.59, 19.136], [5.143, 7.922, 15.362], [10.28, 3.643, 18.726], [3.331, 7.962, 22.418], [5.08, 1.566, 22.842], [1.644, 10.317, 19.223], [6.61, 5.725, 17.737], [10.33, 1.24, 21.03], [3.283, 10.275, 17.147], [6.902, 0.258, 17.42], [5.081, 6.816, 22.843], [4.896, 6.409, 16.834], [6.83, 9.212, 20.834], [10.33, 3.963, 20.836], [5.22, 0.053, 15.398], [6.903, 9.118, 18.666], [8.91, 0.909, 17.03], [6.832, 7.961, 22.418], [3.258, 5.175, 17.198], [7.56, 3.328, 14.392], [5.076, 4.007, 22.792], [8.577, 4.008, 22.793], [1.495, 5.099, 19.146], [6.831, 1.239, 21.031], [3.287, 2.298, 17.167], [8.583, 6.816, 22.843], [5.08, 0.126, 21.318], [8.528, 7.843, 19.057], [9.808, 1.947, 15.097], [3.33, 3.962, 20.833], [3.383, 3.753, 18.724], [6.713, 3.903, 18.694], [1.579, 0.127, 21.316], [4.921, 5.032, 19.267], [5.08, 5.377, 21.319], [5.08, 9.256, 22.791], [8.579, 0.128, 21.318], [6.83, 3.961, 20.835], [5.143, 7.925, 18.385], [3.389, 8.905, 18.711], [1.578, 9.257, 22.789], [8.399, 2.676, 18.334], [6.251, 3.07, 16.709], [3.331, 9.211, 20.834], [10.331, 2.712, 22.419], [1.538, 6.344, 17.56], [1.58, 5.377, 21.319], [1.579, 6.816, 22.843], [5.151, 2.545, 18.921], [8.351, 10.454, 15.272], [0.087, 10.232, 17.176], [5.484, 5.164, 15.326], [3.5, 9.245, 15.184], [1.462, 8.581, 12.378], [1.65, 7.784, 18.997], [3.004, 7.665, 16.837], [6.81, 9.219, 15.202], [9.48, 3.867, 15.277], [9.368, 1.033, 13.201], [0.87, 0.396, 13.376]]}, "structure_after_r2SCAN": {"cell_angstrom": [10.5, 10.5, 28.0], "elements": "O O Si O O O O O O O Si O O O Si Si O O Si Si O O Si Si O O Si O Si Si O Si Si Si Si Si O Si Si O Si O Si O O O O O Si O O O O O O Si O O O O O O O Si O O Si O O O O O Hf O O Hf O O O O O Hf Hf Hf O Hf O O O O Hf O O O Hf O O Hf Hf O O O O O O O Hf O O O Hf Hf Hf O O O O O O O O Hf O O O Hf Hf Hf O Hf O Hf O O Hf O O O O Hf Hf Hf O O O O O Bi O O O Sn Sn Bi O", "tags": "01011101001011010000100101111100011100000000010100001111011111011111100021121221221111222221221111221121121221112112212122112112122221121122122111111111111", "positions_angstrom": [[8.918, 8.432, 8.335], [3.272, -0.018, 12.242], [9.775, 1.052, 7.102], [7.985, 10.219, 10.128], [10.009, 8.431, 10.61], [5.616, 0.61, 11.025], [4.837, 8.443, 7.933], [7.986, 4.894, 15.721], [6.283, 1.078, 8.549], [0.777, 1.049, 6.514], [6.537, 7.86, 12.001], [5.702, 6.305, 5.505], [1.131, -0.026, 10.616], [4.92, 6.632, 9.918], [7.134, 6.383, 6.377], [1.666, 10.146, 12.1], [3.78, 4.45, 5.25], [2.109, 9.531, 5.39], [1.842, 8.138, 6.231], [5.511, 2.351, 7.904], [7.349, 8.477, 13.238], [2.535, 3.349, 7.204], [4.111, 5.93, 5.901], [7.903, 3.852, 10.362], [6.579, 3.515, 7.681], [10.291, 6.493, 12.241], [0.418, 1.32, 10.014], [3.808, 5.06, 11.544], [0.633, 7.552, 11.375], [8.588, 8.712, 9.89], [4.159, 5.885, 7.525], [8.142, 3.76, 7.403], [2.794, 3.078, 8.773], [10.297, 4.868, 12.189], [2.363, 5.224, 10.766], [6.629, 3.906, 15.235], [8.94, 2.442, 6.802], [2.239, 0.499, 6.088], [9.228, 8.556, 6.745], [8.087, 7.658, 5.975], [5.133, 6.892, 8.368], [8.111, 5.044, 6.378], [3.501, 2.99, 5.939], [4.367, 2.756, 8.972], [4.866, 2.257, 6.429], [10.154, 1.961, 11.259], [2.849, 6.98, 5.582], [6.415, 4.526, 10.495], [3.508, 9.333, 8.263], [3.264, 0.193, 7.369], [6.653, 6.576, 7.92], [2.259, 8.384, 7.8], [7.453, 7.815, 10.64], [1.773, 6.734, 10.541], [1.188, 4.406, 11.507], [4.441, 10.018, 11.2], [0.204, 7.961, 6.288], [2.556, 4.562, 9.342], [7.565, 2.272, 10.548], [6.023, 6.35, 12.276], [5.149, 8.717, 11.829], [0.017, 1.96, 17.094], [8.663, 4.085, 8.914], [6.884, 0.909, 10.052], [3.669, 9.722, 9.81], [8.903, 4.428, 11.491], [5.297, 5.546, 11.076], [1.722, 2.098, 9.418], [10.489, 4.412, 13.707], [9.102, 10.183, 6.493], [2.8, 1.732, 5.157], [9.939, 0.973, 8.722], [10.294, 7.658, 22.181], [4.955, 10.092, 18.88], [8.652, 4.815, 18.903], [6.794, 2.41, 22.183], [10.293, 7.176, 17.007], [1.547, 3.703, 22.555], [3.294, 0.935, 20.794], [7.436, 7.907, 16.613], [10.292, 8.909, 20.597], [3.294, 2.409, 22.181], [5.02, 0.919, 17.154], [10.305, 8.645, 18.501], [10.367, 4.592, 16.759], [8.5, 6.192, 17.33], [8.544, 1.264, 22.607], [3.294, 6.186, 20.795], [6.795, 6.185, 20.795], [8.543, 8.953, 22.555], [8.544, 5.072, 21.082], [8.707, 10.091, 18.819], [10.295, 6.187, 20.791], [1.543, 1.262, 22.605], [1.627, 0.885, 17.502], [1.608, 2.302, 18.917], [5.148, 7.707, 15.19], [10.257, 3.379, 18.498], [3.294, 7.659, 22.182], [5.044, 1.263, 22.607], [1.613, 10.023, 18.988], [6.568, 5.483, 17.525], [10.294, 0.936, 20.795], [3.254, 9.997, 16.911], [6.852, -0.016, 17.2], [5.045, 6.513, 22.607], [4.849, 6.14, 16.618], [6.793, 8.908, 20.599], [10.293, 3.66, 20.601], [5.184, -0.16, 15.167], [6.863, 8.842, 18.451], [8.879, 0.667, 16.852], [6.796, 7.658, 22.182], [3.216, 4.903, 16.981], [7.513, 3.156, 14.113], [5.04, 3.703, 22.556], [8.541, 3.705, 22.557], [1.444, 4.814, 18.905], [6.794, 0.936, 20.795], [3.252, 2.024, 16.945], [8.546, 6.512, 22.607], [5.044, -0.178, 21.082], [8.489, 7.566, 18.854], [9.72, 1.773, 14.908], [3.294, 3.659, 20.597], [3.351, 3.468, 18.488], [6.68, 3.643, 18.448], [1.543, -0.177, 21.08], [4.88, 4.754, 19.023], [5.044, 5.073, 21.083], [5.043, 8.953, 22.555], [8.543, -0.176, 21.082], [6.794, 3.658, 20.599], [5.108, 7.653, 18.167], [3.346, 8.624, 18.479], [1.542, 8.953, 22.553], [8.362, 2.412, 18.096], [6.235, 2.84, 16.456], [3.294, 8.907, 20.598], [10.294, 2.409, 22.183], [1.499, 6.072, 17.324], [1.543, 5.073, 21.083], [1.543, 6.512, 22.607], [5.132, 2.276, 18.665], [8.328, 10.26, 15.095], [0.048, 9.965, 16.962], [5.413, 4.933, 15.097], [3.492, 8.986, 14.948], [1.514, 8.534, 12.313], [1.617, 7.491, 18.765], [2.971, 7.398, 16.603], [6.788, 9.038, 15.061], [9.4, 3.672, 15.07], [9.309, 0.824, 13.048], [0.838, 0.307, 13.308]]}, "run_times": ["melt and quench of 2 cells with the learned potential PET-MAD, 64 runs (155 atoms): 1,879 to 5,284 s each on 4 vCPUs (AMD EPYC, Intel Xeon).", "r²SCAN relaxation, 128 runs (155 atoms): 81 to 1,087 s each on 16 vCPUs (AMD EPYC, Intel Xeon).", "HSE06 single point, 4 runs (155 atoms): 502 to 830 s each on 16 vCPUs (AMD EPYC, Intel Xeon)."]}